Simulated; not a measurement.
{"formula": "CuFeP2O7", "space_group": "P1", "property": "piezoelectric response", "method": {"name": "PBEsol+U (U = 7 eV on Cu and 3.5 eV on Fe), from the Berry phases and stresses of strained cells, the Born charges and the vibrations at Γ, at 0 K, in its magnetic order and averaged over that order's domains", "program": "dft", "known_error": "In our tests of r²SCAN on three crystals like wurtzite, d₃₃ was 2 to 20% from the measured one, and a soft crystal's coefficients, or those whose electrons' and atoms' parts largely cancel, can be much further off; none of those tests was on a magnet or was in PBEsol+U."}, "notes": ["The coefficients are the independent ones of one structural domain, in Voigt's notation, with x along a and y in the plane of a and b. e is for a held strain, and d for a free crystal. Both change sign in the inverted crystal.", "The remaining notes are on the crystal's structure and ground state.", "r²SCAN binds monovalent Cu in oxides too weakly against divalent Cu and the metal, by about 0.1 eV for each Cu atom in our test against measurement. So it makes Cu₂O unstable against CuO and Cu, though the real one is stable.", "r²SCAN+U can choose the wrong magnetic order, or give one to a crystal that really has none.", "With a U, an order of the d orbitals can distort a crystal far more than it really does."], "caution": "The crystal's structure or ground state is in some doubt; see the notes after the results.", "structure": {"cell": {"a": 4.526, "b": 5.246, "c": 5.406, "alpha": 102.56, "beta": 99.16, "gamma": 100.17}, "sites": [["Cu", "1a", 0, 0, 0], ["Fe", "1a", 0.0027, 0.6259, 0.3877], ["P", "1a", 0.4217, 0.5039, 0.9059], ["P", "1a", 0.6048, 0.0837, 0.4915], ["O", "1a", 0.2282, 0.3736, 0.0716], ["O", "1a", 0.2493, 0.6463, 0.7397], ["O", "1a", 0.2993, 0.9255, 0.317], ["O", "1a", 0.5215, 0.2576, 0.7369], ["O", "1a", 0.7271, 0.6868, 0.0622], ["O", "1a", 0.7797, 0.2564, 0.3498], ["O", "1a", 0.8006, 0.9114, 0.6102]], "relaxed_in": "r²SCAN+U (U = 2.5 eV on Fe)", "starting_structure": "a calculated one from the Open Quantum Materials Database"}, "values": {"largest_longitudinal_e_C_per_m2": 0.28, "largest_longitudinal_d_pC_per_N": 4.3, "largest_shear_d_pC_per_N": 12.2, "size_of_hydrostatic_d_pC_per_N": 0.2, "largest_longitudinal_g_mV_m_per_N": 32.5, "largest_thickness_coupling_k2_percent": 0.3, "largest_shear_thickness_coupling_k2_percent": 3.0, "largest_clamped_film_e31f_C_per_m2": 0.61, "largest_harvesting_figure_GPa": 2.6, "e_C_per_m2": {"e14": 0.29, "e16": -0.35, "e21": 0.06, "e22": -0.15, "e23": -0.12, "e25": -0.26, "e34": -0.18, "e36": -0.01}, "d_pC_per_N": {"d14": 5.2, "d16": -11.4, "d21": 0.4, "d22": -0.4, "d23": -0.2, "d25": -3.3, "d34": -2.7, "d36": 0.2}, "elastic_constants_GPa": {"C11": 222, "C12": 82.1, "C13": 100, "C22": 209, "C23": 123, "C33": 219, "C44": 66.9, "C55": 72.3, "C66": 32.8, "C15": -5.7, "C25": 22.0, "C35": 20.2, "C46": 5.4}}, "ground_state": {"method": "r²SCAN+U", "program": "dft", "energy_above_hull_meV_per_atom": 20, "magnetic_order": "antiferromagnetic"}, "notes_on_the_results": {"notes": ["In r²SCAN+U the gap is under 0.3 eV, so the crystal was relaxed again in PBEsol+U, with a U of 7 eV on Cu and 3.5 eV on Fe. These results are for that crystal, and the structure that is given is the one from which it began. The new cell is 0.8% smaller, with the space group C2, and its gap on the k-mesh is 1.07 eV. Any axes, sites and symmetries in these results are that group's. Part of any difference from a crystal whose values are in another functional is then the functional's.", "The longitudinal e is largest in size along (x, y, z) = (−0.74, 0.66, 0.11), at −0.28 C/m². Of that, −0.13 comes from the electrons with the atoms held, and −0.15 from the atoms' shifts, to which the vibration at 210 cm⁻¹ (66% Fe and 25% O, by kinetic energy) gives −0.27.", "A plate's most nearly longitudinal thickness vibration has a coupling k² of up to 0.3%, with the plate's normal along (x, y, z) = (0.67, 0.74, −0.07). Along it, the static permittivity with the cell held is 13.8, and the stiffness against stretching is 179 GPa. A shear thickness vibration's k² is up to 3.0%, with the normal along (x, y, z) = (−0.94, 0.00, 0.33). Its motion is along (x, y, z) = (0.00, 1.00, 0.00), with an e of 0.42 C/m² in size and a stiffness at zero field of 33.2 GPa. The static permittivity along that normal is 19.0.", "In a film that its substrate holds in the plane, the transverse coefficient e₃₁,f, which is the charge on its faces for a stretch in the plane, is up to 0.61 C/m² in size, with the film's normal along (x, y, z) = (0.90, 0.43, −0.09). With that normal, e₃₁,f is +0.61 C/m² for a stretch along (x, y, z) = (−0.33, 0.79, 0.52), against +0.02 for one across that. Of the +0.61, +0.32 comes from the electrons with the atoms held, and +0.29 from the atoms' shifts, to which the vibration at 210 cm⁻¹ (66% Fe and 25% O, by kinetic energy) gives +0.48. The harvesting figure e₃₁,f²/ε is up to 2.6 GPa, with the normal along (x, y, z) = (0.86, 0.50, 0.05), where e₃₁,f is 0.59 C/m² in size and the film's relative permittivity is 15.3.", "In size, the largest longitudinal d is 4.3 pC/N, along (x, y, z) = (0.80, 0.59, −0.10). The largest voltage coefficient g of a plate with electrodes on its faces, which is d over the free crystal's permittivity, both along its normal, is 32.5 mV m/N, along (x, y, z) = (0.75, 0.65, 0.06). The largest shear coefficient of any cut is 12.2 pC/N in size, with the field along (x, y, z) = (−0.96, 0.00, 0.28), and the shear in a plane that contains the field. The hydrostatic coefficient, which is the polarisation that an equal pressure on all sides gives, is 0.2 pC/N in size. For a field along the polar axis, in whichever sense gives the larger result, the least of the three principal strain coefficients is −1.6 pC/N.", "The remaining notes are on the crystal's structure and ground state.", "The crystal's relaxation began in space group C2 with 11 atoms in the primitive cell, and didn't keep that symmetry.", "The crystal has moments on Cu, which has no U, and in our tests on such compounds so narrow a gap in r²SCAN+U was typically a seventh of HSE06's."]}, "run_times": {"this_property": ["PBEsol+U single point, 2 runs (22 atoms, 40 k-points, spin-polarised): 34 to 40 s each on 4 vCPUs (Intel Xeon).", "PBEsol+U single point (22 atoms, 168 k-points, spin-polarised): 27 s on 16 vCPUs (AMD EPYC).", "PBEsol+U search for the lowest filling of the orbitals (22 atoms, 18 k-points, spin-polarised, light settings): 2.7 min on 4 vCPUs (Intel Xeon).", "PBEsol+U relaxation (22 atoms, 100 k-points, spin-polarised, 10 steps): 2.0 min on 16 vCPUs (Intel Xeon).", "PBEsol+U single point with band energies, 3 runs (22 atoms, 168 k-points, spin-polarised): from 44 s (bands at 15 k-points) to 84 s (bands at 170 k-points) on 16 vCPUs (Intel Xeon), summing to 3.4 min.", "PBEsol+U DFPT Γ-point phonons, permittivity and Born charges with their ground state (22 atoms, 112 k-points, further k-points of its own for the field's response, spin-polarised): 8.0 min on 16 vCPUs (Intel Xeon).", "PBEsol+U single point with Berry-phase polarisation, 13 runs (22 atoms, 224 k-points, spin-polarised): 29 to 67 s each on 16 vCPUs (Intel Xeon), summing to 9.9 min.", "Together these used 6.6 vCPU-hours."]}}